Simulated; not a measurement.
{"formula": "ScMoO4Br", "space_group": "C2/m", "property": "refractive index and optical absorption", "method": {"name": "r²SCAN by independent particles, moved to HSE06's gap, without excitons, local fields, phonons or spin–orbit coupling", "program": "dft", "known_error": "In our tests on 54 crystals with direct gaps over 1.2 eV, it missed the refractive index measured below the gap by 3% on average, while Abbe numbers were about a quarter too high, and absorption near the edge was often only half the measured."}, "notes": ["The onsets share the error of HSE06's gap. In our tests on 25 oxides of early transition metals to which it gave 2 to 4 eV, HSE06 missed the measured gap, mostly an edge of absorption, by 0.4 eV on average, and was usually too wide.", "The remaining notes are on the crystal's structure and ground state.", "The gap in r²SCAN is typically 20 to 30% too narrow, by our tests."], "structure": {"cell": {"a": 9.491, "b": 6.973, "c": 9.648, "beta": 119.94}, "sites": [["Sc", "4i", 0.1843, 0, 0.2259], ["Mo", "4i", 0.3707, 0, 0.6705], ["O", "4i", 0.232, 0, 0.4628], ["O", "4i", 0.4294, 0, 0.2992], ["O", "8j", 0.1629, 0.2946, 0.244], ["Br", "4i", 0.1425, 0, 0.9289]], "relaxed_in": "r²SCAN", "starting_structure": "a calculated one from the Alexandria database"}, "values": {"refractive_index_at_long_wavelengths": 1.94, "electronic_permittivity": 3.75, "refractive_index_at_589_nm": 2.0, "refractive_index_at_589_nm_by_polarisation": {"along b": 1.98, "at 12° from a": 1.99, "at 41° from c": 2.02}, "birefringence_at_long_wavelengths": 0.04, "birefringence_at_589_nm": 0.044, "abbe_number": 21, "onset_of_direct_absorption_at_1_per_μm_eV": 3.69, "onset_above_band_gap_eV": 0.23, "onset_of_direct_absorption_at_10_per_μm_eV": 4.88, "direct_absorption_at_589_nm_per_μm": 0, "efficiency_of_an_ideal_solar_cell_0.5_μm_thick_by_direct_absorption_percent": 0.5}, "ground_state": {"method": "r²SCAN", "program": "dft", "energy_above_hull_meV_per_atom": 3, "magnetic_order": "none"}, "notes_on_the_results": {"notes": ["Every transition is moved up by 0.84 eV, which makes the least direct gap 3.66 eV, as in HSE06. The band gap in HSE06 is 3.46 eV, and without phonons nothing is absorbed between the two.", "The transition across r²SCAN's least direct gap, at Γ, is weak: its Kane energy 2|p|²/m is 0.28 eV, as a mean over polarisations. The first transition at that point whose mean Kane energy is 1 eV or more lies 1.50 eV higher.", "Some polarisation reaches 1 per μm at 3.66 eV, and at 3.83 eV all of them do, a spread of 0.17 eV. The first polarisation lies at 19° from c and the last at 19° from a, 82° apart.", "Up to 11 eV, the mean ε₂, smoothed by 0.1 eV, has peaks of 5.4 at 5.9 eV, 3.4 at 9.3 eV and 3.6 at 10.5 eV."]}, "run_times": {"this_property": ["HSE06 single point with band energies (14 atoms, 45 k-points, bands at 6 k-points): 25 s on 16 vCPUs (Intel Xeon).", "r²SCAN single point with independent-particle optics (14 atoms, 63 k-points, 130 bands, k·p interpolation between the k-points): 67 s on 4 vCPUs (Intel Xeon).", "r²SCAN single point with independent-particle optics (14 atoms, 63 k-points, 1 k-point for the optics, 46 empty bands): 19 s on 4 vCPUs (Intel Xeon).", "Together these used 12 vCPU-minutes."]}}